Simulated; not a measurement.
{"step": "RhCl* + H* → Rh* + HCl*", "face": "MnP-type RhSi(011)", "about": "Part of a network of reactions for the thermal atomic layer deposition of RhSi on itself. The slab was cut from the crystal at rev-vdW-DF2's lattice (a = 5.570, b = 3.107, c = 6.393 Å), and is 7.0 Å thick, with its lowest 50% of atoms held and Si outermost. In rev-vdW-DF2 it had the lowest surface energy of 38 endings of 9 low-index faces that aren't polar, each in its smallest cell, at chemical potentials midway between those of the film's equilibria with its two neighbouring solids. In rev-vdW-DF2's tests of this slab with Cl, CO and an adatom, a finer k-mesh than the energies' moved an energy of adsorption by up to 0.02 eV (1.2%), and more held layers by 0.05 eV (3.8%), where the percentages are of those energies' mean size. The film is taken to be this form of the crystal, though it may grow in another, or be amorphous.", "method": "Plane-wave PAW DFT in our DFT code. rev-vdW-DF2 made the structures and vibrations, from starts that learned potentials proposed, and r²SCAN+rVV10, optB88-vdW and RPBE are single points on those structures. optB88-vdW is close kin to rev-vdW-DF2, so their agreement shows little, and RPBE has no dispersion, so it binds large fragments too weakly. A star marks what is adsorbed. Each fragment is alone in its cell on a clean face, where a film that grows is crowded and rough. Energies are electronic, with no zero-point energy unless they say so. The slab is Rh48Si48, with its lowest 48 atoms held, in a cell of 1.58 nm² by 22.5 Å, with a dipole correction. Its k-mesh is 2×2 shifted for structures and 2×2 shifted for energies, which are extrapolated from a Gaussian smearing of 0.2 eV. Each energy had a search for lower electronic states. rev-vdW-DF2's also tested for a magnet, and the other methods have spin only where it found one. Wavenumbers are with the slab held still, so by the reduced mass the stretch of a bond to one of its atoms is too low, by up to about half where that atom is much the lighter. Reactants and products are each at their lowest found, and apart, from runs that aren't among those timed here. Atoms count as bonded within 1.22 times the sum of their covalent radii plus 0.1 Å, and hollows of different stacking aren't told apart.", "search": "The learned potential PET-MAD began 18 scans and 40 guesses with the bonds half made, and refined the lowest, which it also tried at 24 other places. Another learned potential climbed from 32 copies of the lowest tops. DFT tried 3 of the lowest paths, and a lower one may exist. Moves between sites and conformers are taken to be faster than the step. One calculator jumped between all these structures, which is the likely cause of any warning on its trajectory's energy.", "known_errors": ["Against 15 barriers of small molecules on Ru, Rh, Ir and NiAl, derived from measurements (three are those of functionals that match molecular beams, one of them RPBE), the mean absolute error was 0.41 eV (46% of the mean size) in rev-vdW-DF2, 0.50 (55%) in r²SCAN+rVV10, 0.35 (39%) in optB88-vdW and 0.16 (18%) in RPBE. On average rev-vdW-DF2 put the 7 from the gas 0.56 eV (77%) too low, the 5 splittings on the surface 0.29 eV (31%) too low and the 3 recombinations 0.28 eV (22%) too high. In rev-vdW-DF2, 29 differences between them of over 0.2 eV (0.87 on average) were 58% off, and 86% had the right sign. So rev-vdW-DF2 missed our pass mark (0.2 eV and 25%, with differences under 50% off and 85% right in sign). RPBE met it. Trends between faces are barely tested. No measured case had a halogen, a precursor or a large ligand, or was on Mo or a silicide.", "In all 26 whole reactions that were checked against tabulated enthalpies (of metal halides, carbonyls and RuO₄), all four methods put the way from the gaseous precursor to the film too far uphill, by a mean 1.6 to 1.9 eV a molecule (47% to 57% of the mean size). Their spread doesn't show this error, and how it's shared among the steps is unknown.", "A random 162 steps were searched again on PET-MAD alone, about three times as hard and from another seed. In rev-vdW-DF2 its top was over 0.1 eV lower (about 14% of a typical barrier) in 24, and that much higher in 11. Only 10 of the lower ones were converged saddles that lead to the products, and those were at most 0.5 eV lower.", "As a test of the program alone, VASP made r²SCAN+rVV10 single points on the same structures for 1099 steps of smaller fragments without spin. Its barriers differed from our DFT code's by a mean 0.004 eV (0.6% of their mean size), and by at most 0.03."], "outcome": "The top is a saddle that was converged on DFT's forces, with a negative curvature along its mode. DFT relaxations from its two sides gave the structures before and after it. Those could stop at 0.05 eV/Å, so either may be a shelf and no true minimum.", "top_above_the_reactants_eV": {"rev-vdW-DF2": 1.4, "r²SCAN+rVV10": 1.59, "optB88-vdW": 1.43, "RPBE": 1.24, "range": "0.35 eV, 25% of their mean size (0.19 eV without RPBE)"}, "reaction_energy_eV": {"rev-vdW-DF2": 1.36, "r²SCAN+rVV10": 1.54, "optB88-vdW": 1.4, "RPBE": 1.21, "range": "0.33 eV, 24% of their mean size (0.18 eV without RPBE)", "signs": "agree"}, "rates": {"about": "By transition-state theory, at kT/h over the highest in free energy of the top and the two sides, with no tunnelling, diffusion or count of equivalent paths. Where two fragments meet, a constant is per site, and is to be multiplied by both coverages. The adsorbate's atoms vibrate harmonically on a rigid slab, with imaginary modes and those under 50 cm⁻¹ raised to that, which understates the entropy of what is loosely bound.", "°C": [200, 300, 400], "forward": {"rev-vdW-DF2_zero_point_change_to_the_top_eV": -0.04, "rev-vdW-DF2_prefactor_over_the_top_at_300_°C_per_s": "4.2e+13", "log10_rate_constant_per_s": {"rev-vdW-DF2": [-1.0, 1.7, 3.5], "r²SCAN+rVV10": [-2.9, 0.0, 2.1], "optB88-vdW": [-1.3, 1.4, 3.3], "RPBE": [0.8, 3.1, 4.7], "range": [3.7, 3.1, 2.6], "range_without_RPBE": [1.9, 1.7, 1.4]}}, "backward": {"rev-vdW-DF2_zero_point_change_to_the_top_eV": 0.0, "rev-vdW-DF2_prefactor_over_the_top_at_300_°C_per_s": "3.6e+12", "log10_rate_constant_per_s": {"rev-vdW-DF2": [12.1, 12.2, 12.3], "r²SCAN+rVV10": [12.1, 12.2, 12.3], "optB88-vdW": [12.2, 12.3, 12.4], "RPBE": [12.3, 12.4, 12.4], "range": [0.2, 0.2, 0.1], "range_without_RPBE": [0.1, 0.1, 0.1]}}}, "in_rev-vdW-DF2": {"apart": {"RhCl*": "Rh to 4 Rh and 2 Si", "H*": "H to 1 Si", "Rh*": "Rh to 4 Rh and 2 Si", "HCl*": "no bond to the slab"}, "along_the_path": {"before": {"eV_against_the_top_on_the_structures_mesh": -0.93, "parting_Rh1–Cl2_Å": 2.29, "forming_Cl2–H3_Å": 3.04, "bonded": "Rh to 4 Rh and 2 Si; H to 1 Rh"}, "top": {"eV_against_the_top_on_the_structures_mesh": 0.0, "parting_Rh1–Cl2_Å": 4.25, "forming_Cl2–H3_Å": 1.32, "bonded": "Rh to 4 Rh and 2 Si"}, "after": {"eV_against_the_top_on_the_structures_mesh": -0.05, "parting_Rh1–Cl2_Å": 5.62, "forming_Cl2–H3_Å": 1.34, "bonded": "Rh to 4 Rh and 2 Si"}}, "at_the_top": {"bonds_to_the_slab_Å": {"Rh1–Si(s)": [2.22, 2.35], "Rh1–Rh(s)": [2.66, 2.77, 2.86, 2.93]}, "own_bonds_Å": {"Cl2–H3": 1.32}, "bader_charge_e": -0.68, "bader_charges_e": {"Rh1": -0.61, "Cl2": -0.33, "H3": 0.26}, "work_function_eV": {"clean": 4.84, "with_it": 4.91}, "d_band_centre_of_the_bonded_atoms_when_clean_eV": -2.06, "largest_move_of_a_slab_atom_Å": 0.34, "wavenumbers_cm-1": "46i 27 59 122 125 146 190 302 2443", "structure_Å": "Rh1 0.00 0.00 0.87; Cl2 1.57 3.47 2.75; H3 2.05 3.80 1.57; Si(s) -0.13 0.11 -1.47; Rh(s) -2.43 -0.22 -0.76; Rh(s) 1.97 1.23 -0.80; Rh(s) -0.70 2.31 -0.49; Rh(s) -0.40 -2.20 -0.57; Si(s) 1.84 -1.10 0.28"}}, "run_times": ["a search for a fragment's poses with the learned potential PET-MAD (98 atoms): 185 s on 16 vCPUs (AMD EPYC).", "a search for a step's saddles with the learned potential PET-MAD (99 atoms): 1,245 s on 16 vCPUs (AMD EPYC).", "rev-vdW-DF2 search for a saddle and its ends in our DFT code, with the learned potential PET-MAD choosing the steps, 2 runs (99 atoms): 526 to 4,072 s each on 16 vCPUs (AMD EPYC, Intel Xeon).", "rev-vdW-DF2 relaxation of a slab in our DFT code (96 atoms): 34 s on 16 vCPUs (AMD EPYC).", "rev-vdW-DF2 single point on a slab in our DFT code, with a search for lower electronic states, 3 runs (96 to 99 atoms): 20 to 1,606 s each on 16 vCPUs (AMD EPYC, Intel Xeon).", "r²SCAN+rVV10 single point on a slab in our DFT code, with a search for lower electronic states, 2 runs (96 to 99 atoms): 98 to 122 s each on 16 vCPUs (AMD EPYC).", "optB88-vdW single point on a slab in our DFT code, with a search for lower electronic states, 2 runs (96 to 99 atoms): 34 to 111 s each on 16 vCPUs (AMD EPYC, Intel Xeon).", "RPBE single point on a slab in our DFT code, with a search for lower electronic states, 2 runs (96 to 99 atoms): 19 to 23 s each on 16 vCPUs (AMD EPYC).", "searches for saddles and their ends with a learned potential, and not DFT (99 atoms): 22 s on one shared H100.", "rev-vdW-DF2 force constants of an adsorbate by finite differences in our DFT code (99 atoms): 823 s on 16 vCPUs (Intel Xeon)."]}